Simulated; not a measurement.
{"formula": "VSe2", "space_group": "P-3m1", "property": "relaxed structure and ground state", "method": {"name": "optB86b-vdW", "program": "VASP 6.6.1", "in_general": "The crystal is relaxed with density functional theory in VASP, a plane-wave PAW code, using optB86b-vdW, a nonlocal van der Waals functional, with spin. DFT starts from a learned potential's guess (PET-MAD or PET-OMat) where that lies near the starting structure, and from the starting structure too where the guess goes far. A few collinear magnetic orders are tried wherever a moment survives, and the relaxation keeps the starting symmetry unless such an order lowers it. All this is at 0 K, for perfectly ordered crystals, without zero-point energy, spin–orbit coupling or a Hubbard U. VASP gives the energies, forces and stresses, and our own optimiser moves the atoms and the cell, with the stress corrected for the finite cutoff.", "caveats": ["This functional's exchange is a GGA's, which makes a magnetic insulator's gap far too narrow, or closes it. In our test rev-vdW-DF2 gave NiCl₂ 1.0 eV, where HSE06 gave 4.2.", "The ground state's runs didn't search the filling of the open d or f shell, so a state of lower energy, perhaps with a gap, may have been missed."]}, "notes": ["This functional's exchange is a GGA's, which makes a magnetic insulator's gap far too narrow, or closes it. In our test rev-vdW-DF2 gave NiCl₂ 1.0 eV, where HSE06 gave 4.2."], "values": {"volume_Å3_per_atom": 19.75, "density_g_per_cm3": 5.86, "formation_energy_eV_per_atom": -0.715, "band_gap_eV": 0.0, "magnetic_order": "ferromagnetic", "net_spin_moment_μB_per_formula_unit": 0.59, "largest_atomic_spin_moment_μB": 0.57}, "structure": {"cell": {"a": 3.332, "c": 6.16}, "sites": [["V", "1a", 0, 0, 0], ["Se", "2d", "1/3", "2/3", 0.2551]], "relaxed_in": "optB86b-vdW", "starting_structure": "a calculated one from the Materials Project", "before_relaxation": {"space_group": "P-3m1", "cell": {"a": 3.426, "c": 6.35}, "sites": [["V", "1a", 0, 0, 0], ["Se", "2d", "1/3", "2/3", 0.2413]]}}, "notes_on_the_results": {"notes": ["Relaxed VSe₂: space group P-3m1, 3 atoms in the primitive cell, 19.75 Å³ per atom, 5.86 g/cm³", "Neighbours: V has 6 Se at 2.48 Å and 6 V at 3.33 Å [VSe₆ octahedron, angles 84 to 96°]. Se has 3 V at 2.48 Å.", "The strongest bonds, judged by their lengths, form layers, and the shortest contact between those is Se–Se at 3.58 Å.", "DFT ends in this structure both from the starting structure and from a learned potential's guess.", "Formation energy: −0.715 eV per atom, from bcc V (space group Im-3m) and trigonal Se (space group P3_121).", "Magnetism: undecided, since the lowest states are too close to rank with confidence. One has opposed spins and no net moment, and the results here are for another, which is ferromagnetic, with a net moment of 0.59 μB per formula unit (μ₀M = 0.116 T). The moments within atomic spheres, whose radii are about 0.4 of each atom's shortest bond and so grow with it, are V 0.57, Se −0.03 μB. DFT often gives a metal weak moments that the real one lacks, so these may not be real.", "This is the lowest state found from five collinear starts. On the structure relaxed from parallel spins, rougher runs with fewer k-points give the states these energies in meV per V, by the share of V–V pairs that are opposed: all at 6.15 Å (0.4 μB on V), −6.7; parallel (0.4 μB on V), −3.9; no moments, 0. With each relaxed and with the full k-points, the best other state lies 0.3 meV per V higher.", "Band gap (optB86b-vdW): none, so it is a metal. The density of states at the Fermi level, averaged over about 0.1 eV, is 0.56 per eV per atom. Its spin polarisation is 7%, in favour of the minority spin."]}, "run_times": {"this_calculation": ["VASP, optB86b-vdW single point, 20 runs (light settings): from 16 s (3 atoms, 576 k-points) to 5.3 min (12 atoms, 144 k-points, spin-polarised) on 16 vCPUs, summing to 28 min.", "The learned potential PET-OMat, finite-difference Hessian to precondition DFT's relaxation, 13 runs: from 8 s to 10 s (both of those: 3 atoms) on 4 vCPUs (Intel Xeon), summing to 1.9 min.", "VASP, optB86b-vdW relaxation, 13 runs: from 36 s (3 atoms, 405 k-points, 3 steps) to 9.8 min (6 atoms, 1,152 k-points, spin-polarised, 4 steps) on 16 vCPUs, summing to 49 min.", "VASP, optB86b-vdW single point with band energies (3 atoms, 2,304 k-points, bands at 238 k-points, spin-polarised): 1.8 min on 16 vCPUs (Intel Xeon).", "Together these used 21 vCPU-hours."]}}